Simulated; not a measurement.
{"formula": "Ba2ZnTeO6", "space_group": "R-3m", "property": "band gap", "method": {"name": "HSE06, without phonons or spin–orbit coupling, but for the values that name the coupling", "program": "dft", "known_error": "In our tests on 31 oxides and halides of Zn, Cd, Ga, In, Ge, Sn or Sb, HSE06's gap was nearly always narrower than the measured one, by 0.55 eV on average."}, "notes": ["The change that spin–orbit coupling makes to the gap is from HSE06 made self-consistent with it.", "Coordinates of k are in the reciprocal axes of the conventional cell."], "structure": {"cell": {"a": 5.835, "c": 28.715}, "sites": [["Ba", "6c", 0, 0, 0.1276], ["Ba", "6c", 0, 0, 0.2812], ["Zn", "6c", 0, 0, 0.4032], ["Te", "3a", 0, 0, 0], ["Te", "3b", 0, 0, 0.5], ["O", "18h", 0.1531, 0.8469, 0.4598], ["O", "18h", 0.1553, 0.8447, 0.0391]], "relaxed_in": "r²SCAN", "starting_structure": "a calculated one from the Materials Cloud three-dimensional crystals database, as copied in the data set Massive Atomic Diversity"}, "values": {"band_gap_eV": 3.84, "gap_type": "indirect", "valence_top_at": "zone-boundary point k = (0, 0.5, 1)", "conduction_bottom_at": "Γ", "least_direct_gap_eV": 3.9, "least_direct_gap_at": "Γ", "band_gap_with_spin_orbit_eV": 3.85, "least_direct_gap_with_spin_orbit_eV": 3.89}, "measured": ["Measured: band gap 3.52 eV (12-layer polytype, powder, UV-visible absorption)."], "ground_state": {"method": "r²SCAN", "program": "dft", "energy_above_hull_meV_per_atom": 0, "band_gap_eV": 2.77, "band_gap_with_spin_orbit_eV": 2.78, "magnetic_order": "none"}, "run_times": {"this_property": ["HSE06 single point, 2 runs (20 atoms): 9 s (16 k-points) and 17 s (32 k-points) on 16 vCPUs (AMD EPYC).", "HSE06+SOC single point (20 atoms, 16 k-points): 47 s on 16 vCPUs (AMD EPYC).", "Together these used 19 vCPU-minutes."]}}